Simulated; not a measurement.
{"formula": "Cu6GaAl", "space_group": "Pmm2", "property": "electric field gradients and quadrupole couplings", "method": {"name": "r²SCAN", "program": "our DFT code", "known_error": "In our tests on 74 crystals, 83 quadrupole couplings of various elements lay typically 10% from the measured ones, and within 25% four times in five, though small ones can be far off."}, "notes": ["The gradients are for atoms at rest. Vzz is the tensor's principal value of largest size. A coupling is the size of eQVzz/h, for the isotope's tabulated quadrupole moment Q (Stone, IAEA, INDC(NDS)-0833, 2021). A site's number counts its element's sites in the structure's order."], "caution": "Some of these results are doubtful; see the notes after them.", "structure": {"cell": {"a": 4.192, "b": 5.155, "c": 4.475}, "sites": [["Cu", "1a", 0, 0, 0], ["Cu", "1d", 0.5, 0.5, 0.3347], ["Cu", "2g", 0, 0.2488, 0.5017], ["Cu", "2h", 0.5, 0.2503, 0.8319], ["Ga", "1b", 0, 0.5, 1.0003], ["Al", "1c", 0.5, 0, 0.3359]], "relaxed_in": "r²SCAN", "starting_structure": "a guess, made by putting other elements into another crystal's structure, and relaxing or resizing it with learned potentials"}, "values": {"sites": {"Cu1": {"Vzz_1e21_V_per_m2": -1.4, "asymmetry": 0.75, "Vzz_axis": "along c", "isotope": "63Cu", "quadrupole_coupling_size_MHz": 7.42, "highest_NQR_line_MHz": 4.05}, "Cu2": {"Vzz_1e21_V_per_m2": -1.41, "asymmetry": 0.46, "Vzz_axis": "along c", "isotope": "63Cu", "quadrupole_coupling_size_MHz": 7.52, "highest_NQR_line_MHz": 3.89}, "Cu3": {"Vzz_1e21_V_per_m2": -0.62, "asymmetry": 0.85, "Vzz_axis": "at 18° to its shortest bond (to Cu)", "isotope": "63Cu", "quadrupole_coupling_size_MHz": 3.3, "highest_NQR_line_MHz": 1.84}, "Cu4": {"Vzz_1e21_V_per_m2": -0.75, "asymmetry": 0.28, "Vzz_axis": "at 78° to its shortest bond (to Cu)", "isotope": "63Cu", "quadrupole_coupling_size_MHz": 4.0, "highest_NQR_line_MHz": 2.03}, "Ga": {"Vzz_1e21_V_per_m2": -0.78, "asymmetry": 0.5, "isotope": "69Ga", "quadrupole_coupling_size_MHz": 3.2, "highest_NQR_line_MHz": 1.67}, "Al": {"Vzz_1e21_V_per_m2": -0.11, "asymmetry": 0.86, "isotope": "27Al", "quadrupole_coupling_size_MHz": 0.383, "highest_NQR_line_MHz": 0.104}}}, "ground_state": {"method": "r²SCAN", "program": "our DFT code", "energy_above_hull_meV_per_atom": 3, "magnetic_order": "none"}, "notes_on_the_results": {"notes": ["At Cu3, a coarser mesh of k-points changes the gradient by 11%.", "At Cu4, a coarser mesh of k-points changes the gradient by 11%.", "By Löwdin's projections, Cu1's d orbitals hold 9.75 electrons, and dxy + dx²−y² − (dxz + dyz)/2 − dz² is −0.02, with z along the axis of Vzz; Cu2's d orbitals hold 9.75 electrons, and dxy + dx²−y² − (dxz + dyz)/2 − dz² is −0.02, with z along the axis of Vzz; Cu4's d orbitals hold 9.75 electrons, and dxy + dx²−y² − (dxz + dyz)/2 − dz² is −0.01, with z along the axis of Vzz. These counts move charge from anions to cations, so they compare only between sites with like neighbours, and to about 0.03 electron. A positive imbalance makes Vzz more positive, but uneven p orbitals, which aren't counted, often outweigh it.", "At Ga and Al, a coarser mesh of k-points may change the gradient by up to a quarter, or by 0.04 × 10²¹ V/m² where it is small.", "Where the asymmetry is near 1, Vzz's sign and axis say little.", "The remaining notes are on the crystal's structure and ground state.", "An estimate puts this formula's other structure higher. It rests on a stored DFT result in VASP's r²SCAN, shifted by a fit to the scale of our DFT code's r²SCAN. Only the shift depends on a structure that a learned potential relaxed."]}, "run_times": {"this_property": ["Our DFT code, r²SCAN single point with electric field gradients, 2 runs (8 atoms): 23 s (1,980 k-points) and 41 s (4,004 k-points) on 16 vCPUs (AMD EPYC).", "Our DFT code, r²SCAN single point (8 atoms, 896 k-points): 66 s on 4 vCPUs (AMD EPYC).", "Together these used 21 vCPU-minutes."]}}